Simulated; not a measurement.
{"formula": "RbAlBr4", "space_group": "Pnma", "property": "spin–orbit splittings at the band edges", "method": {"name": "r²SCAN with spin–orbit coupling", "program": "dft", "known_error": "In our tests on 11 semiconductors with no atom heavier than tellurium, r²SCAN's split-off energies were typically 5% under the measured ones (in Carrier and Wei, arXiv:cond-mat/0403409), while its gaps are usually too narrow, and its spin splittings have had only one test against measurement (Sakano et al., arXiv:1205.3005)."}, "notes": ["The bands, and so the gap, were made self-consistent with spin–orbit coupling, with no atom moved.", "The crystal has an inversion, which with time reversal keeps every level twofold, so no band's spins are split.", "Coordinates of k are in the reciprocal axes of the conventional cell.", "The remaining notes are on the crystal's structure and ground state.", "The gap of a halide in r²SCAN+rVV10 is typically 25 to 35% too narrow, by our tests."], "caution": "The crystal's structure or ground state is in some doubt; see the notes after the results.", "structure": {"cell": {"a": 11.342, "b": 7.406, "c": 9.903}, "sites": [["Rb", "4c", 0.1892, 0.25, 0.1995], ["Al", "4c", 0.0672, 0.25, 0.6881], ["Br", "4c", 0.2381, 0.25, 0.5624], ["Br", "4c", 0.3999, 0.25, 0.943], ["Br", "8d", 0.0697, 0.0003, 0.8278]], "relaxed_in": "r²SCAN+rVV10", "starting_structure": "a calculated one from the Materials Project"}, "values": {"r²SCAN_gap_without_the_coupling_eV": 5.0, "r²SCAN_gap_with_the_coupling_eV": 4.93, "valence_top_at": "near k = (0, 0, 0.17)", "conduction_bottom_at": "Γ", "valence_spin_splitting_meV": 0, "valence_spin_splitting_coefficient_α_eV_Å": 0, "conduction_spin_splitting_meV": 0, "conduction_spin_splitting_coefficient_α_eV_Å": 0}, "ground_state": {"method": "r²SCAN+rVV10", "program": "dft", "energy_above_hull_meV_per_atom": 0, "magnetic_order": "none"}, "notes_on_the_results": {"notes": ["Without the coupling, neither edge is a threefold level that lies clear of the other bands, so no split-off energy is given.", "The remaining notes are on the crystal's structure and ground state.", "The crystal's relaxation moved far from the starting structure."]}, "run_times": {"this_property": ["r²SCAN single point (24 atoms, 12 k-points): 10 s on 4 vCPUs (Intel Xeon).", "r²SCAN single point (24 atoms, 54 k-points): 7 s on 16 vCPUs (AMD EPYC).", "r²SCAN single point with band energies, 2 runs (24 atoms, 12 k-points): 6 s (bands at 18 k-points) and 23 s (bands at 48 k-points) on 16 vCPUs.", "r²SCAN+SOC single point with band energies (24 atoms, 12 k-points, with a search for the band edges over many further k-points): 38 s on 16 vCPUs (AMD EPYC).", "Together these used 20 vCPU-minutes."]}}